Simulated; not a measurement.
{"formula": "Ac2AgOsO8", "space_group": "P-1", "property": "electric field gradients and quadrupole couplings", "method": {"name": "r²SCAN", "program": "dft", "known_error": "These runs use's own PAW data, which differ from the ground state's."}, "notes": ["The gradients are for atoms at rest. Vzz is the tensor's principal value of largest size. A coupling is the size of eQVzz/h, for the isotope's tabulated quadrupole moment Q (Stone, IAEA, INDC(NDS)-0833, 2021). A site's number counts its element's sites in the structure's order.", "Spin–orbit coupling is left out, which can move the gradients at and beside Os. In our tests it moved some heavy elements' by next to nothing, and Bi's in Bi₂Se₃ by over half.", "We haven't compared a gradient at Ac and Os with measurement, so the known error doesn't cover it."], "caution": "Some of these results are doubtful; see the notes after them.", "structure": {"cell": {"a": 4.364, "b": 5.472, "c": 7.236, "alpha": 84.15, "beta": 87.24, "gamma": 84.68}, "sites": [["Ag", "1a", 0, 0, 0], ["Ac", "2i", 0.3024, 0.4856, 0.7572], ["Os", "1b", 0, 0, 0.5], ["O", "2i", 0.2026, 0.018, 0.7282], ["O", "2i", 0.2147, 0.2459, 0.3758], ["O", "2i", 0.2213, 0.6601, 0.0603], ["O", "2i", 0.2891, 0.7552, 0.4392]], "relaxed_in": "r²SCAN", "starting_structure": "a calculated one from the Alexandria database"}, "values": {"sites": {"Ag": {"Vzz_1e21_V_per_m2": -8.57, "asymmetry": 0.47}, "Ac": {"Vzz_1e21_V_per_m2": -27.9, "asymmetry": 0.24}, "Os": {"Vzz_1e21_V_per_m2": 24.8, "asymmetry": 0.4, "Vzz_axis": "towards a neighbouring O", "isotope": "189Os", "quadrupole_coupling_size_MHz": 516, "highest_NQR_line_MHz": 265}, "O1": {"Vzz_1e21_V_per_m2": 9.33, "asymmetry": 0.43, "isotope": "17O", "quadrupole_coupling_size_MHz": 5.77, "highest_NQR_line_MHz": 1.67}, "O2": {"Vzz_1e21_V_per_m2": -2.46, "asymmetry": 0.17, "isotope": "17O", "quadrupole_coupling_size_MHz": 1.52, "highest_NQR_line_MHz": 0.455}, "O3": {"Vzz_1e21_V_per_m2": 11.2, "asymmetry": 0.2, "isotope": "17O", "quadrupole_coupling_size_MHz": 6.9, "highest_NQR_line_MHz": 2.06}, "O4": {"Vzz_1e21_V_per_m2": -2.69, "asymmetry": 0.3, "isotope": "17O", "quadrupole_coupling_size_MHz": 1.67, "highest_NQR_line_MHz": 0.491}}}, "ground_state": {"method": "r²SCAN", "program": "dft", "energy_above_hull_meV_per_atom": 18, "magnetic_order": "none"}, "notes_on_the_results": {"notes": ["By Löwdin's projections in the DFT code, Os's d orbitals hold 5.45 electrons, and dxy + dx²−y² − (dxz + dyz)/2 − dz² is −0.12, with z along the axis of Vzz. These counts move charge from anions to cations, so they compare only between sites with like neighbours, and to about 0.03 electron. A positive imbalance makes Vzz more positive, but uneven p orbitals, which aren't counted, often outweigh it.", "At Ag, Ac, O1, O2, O3 and O4, a coarser mesh of k-points may change the gradient by up to a quarter, or by 0.04 × 10²¹ V/m² where it is small.", "The remaining notes are on the crystal's structure and ground state.", "By the formula's charges, there are holes on its Ag or its anions, which r²SCAN may spread too far. So the real crystal may have moments or a gap, as most other salts with such holes do in our calculations."]}, "run_times": {"this_property": ["r²SCAN single point with electric field gradients (12 atoms, 1,152 k-points): 48 s on 16 vCPUs (Intel Xeon).", "r²SCAN single point with electric field gradients on a coarser k-mesh as a check (12 atoms, 528 k-points): 27 s on 4 vCPUs (AMD EPYC).", "r²SCAN single point (12 atoms, 528 k-points): 73 s on 16 vCPUs (Intel Xeon).", "Together these used 34 vCPU-minutes."]}}